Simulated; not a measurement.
{"formula": "La4BiSb2P", "space_group": "P2/m", "property": "optical response and colour of a metal", "method": {"name": "r²SCAN+rVV10", "program": "dft", "known_error": "In our tests on 21 metals, its reflectance near 633 nm missed the measured one by 4 percentage points in the median, but by 19 to 28 in copper, TiN and AuAl₂, and in an earlier test by 38 in VN."}, "notes": ["The spectrum is that of independent particles, without local fields or spin–orbit coupling. The free electrons' damping isn't calculated, but taken as 0.1 eV. The transitions between bands are smeared by 0.1 eV, and their lifetimes, which would smooth peaks and dips, are left out.", "A reflectance is a flat surface's at normal incidence, and the colour is that of its mirror reflection in daylight. They and ε are means over polarisations. The film is free-standing and has that mean ε, and the sunlight is AM1.5G. The sphere is far smaller than the wavelength, and a value for a range is a mean over photon energy. The dip is the lowest clear local minimum from 390 to 750 nm, and its place is only rough.", "r²SCAN+rVV10 misplaces the f levels of La, so the transitions from or to them are unreliable."], "caution": "Some of these results are doubtful; see the notes after them.", "structure": {"cell": {"a": 7.883, "b": 4.543, "c": 7.898, "beta": 109.38}, "sites": [["La", "2m", 0.2379, 0, 0.7354], ["La", "2n", 0.2453, 0.5, 0.26], ["Bi", "1a", 0, 0, 0], ["Sb", "1e", 0.5, 0.5, 0], ["Sb", "1g", 0.5, 0, 0.5], ["P", "1f", 0, 0.5, 0.5]], "relaxed_in": "r²SCAN+rVV10", "starting_structure": "a calculated one from the Alexandria database"}, "values": {"unscreened_plasma_energy_of_free_electrons_eV": null, "polarisation_of_plasmon_and_onset": "none, as they are those of the mean ε", "lowest_plasmon_eV": null, "interband_onset_eV": null, "reflectance_percent": {"450 nm": 39, "550 nm": 34, "633 nm": 33, "650 nm": 34}, "permittivity_at_633_nm": {"ε1": 7.9, "ε2": 8.4}, "dip_in_reflectance": {"wavelength_nm": 580, "reflectance_percent": 32}, "interband_ε2": {"0.5 eV": 7.6, "0.75 eV": 12, "1 eV": 11, "1.25 eV": 11, "1.5 eV": 11, "2 eV": 8.1, "3 eV": 11, "5 eV": 9.4}, "colour_CIELAB": {"L*": 65, "a*": 0, "b*": -5, "C*": 5}, "sunlight_absorbed_by_an_opaque_piece_percent": 62, "daylight_through_a_10_nm_film_percent": 43, "width_of_hyperbolic_range_eV": 0.0, "absorption_of_a_small_sphere_in_water_um2_per_um3": {"400 to 700 nm": 11, "700 to 1350 nm": 5.1}, "mean_interband_ε2_from_800_to_2500_nm": 11}, "ground_state": {"method": "r²SCAN+rVV10", "program": "dft", "energy_above_hull_meV_per_atom": 45, "magnetic_order": "none"}, "notes_on_the_results": {"notes": ["In this method it is a semimetal, whose few free carriers depend on how the Fermi level is smeared. Their plasma energy comes out about 0.9 eV (1.0 at 34° from a, 0.9 along b and 0.9 at 53° from c), which is too rough to count as a value, and the plasmon gets none either.", "Up to 8 eV, the mean ε₂ of the transitions between bands has local peaks of 12 at 0.8 eV, 12 at 2.7 eV and 9.7 at 5.3 eV. It is already over 1 at 0.3 eV, the lowest energy that is looked at, so no onset is given.", "At 633 nm, depending on the polarisation, the reflectance runs from 32 to 35%, a contrast of 3 points.", "The absorption of a small sphere of it in water has no strong, clear peak between 0.5 and 5 eV, but rises to 43 μm² per μm³ by 5 eV. The sphere's plasmon needs ε₁ near −3.5 and a small ε₂.", "From 5.34 eV to 5.42 eV, ε₁ is negative for one polarisation and positive for another. But to count as hyperbolic it has to be larger in size than ε₂ in both, and no such range is 0.05 eV wide. Within that stretch it comes nearest at 5.38 eV, where ε is −0.26 + 9.9i nearly perpendicular to the ab plane and 0.21 + 9.4i along b.", "The remaining notes are on the crystal's structure and ground state.", "Spin–orbit coupling takes the ground state's density of states at the Fermi level from 0.07 to 0.09 per eV per atom."]}, "run_times": {"this_property": ["r²SCAN+rVV10 single point with independent-particle optics (8 atoms, 240 k-points, 120-point k-mesh for the optics, 168 bands, k·p interpolation between the k-points): 40 s on 16 vCPUs (AMD EPYC)."]}}